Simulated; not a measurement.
{"material": "amorphous SiO₂/largely crystalline HfO₂ with an oxide layer of 75% Rb and 25% Ga", "family": "dipole layers between amorphous silica and largely crystalline hafnia", "design": {"dopant": "Ga", "codopant": "Rb", "share": 75}, "added_cations_1e14_per_cm2": {"Ga": 1.81, "Rb": 5.44}, "method": "Learned potentials made this structure. NEP89 quenched the two films, and PET-MAD relaxed them, and then, with every mass set to 25 u, melted the middle of the stack at 5000 K, held it at 3200 K for 4.5 ps, cooled it to 1400 K in 9 ps and then to 100 K, and relaxed it. r²SCAN at 500 eV (PAW, Γ point, dipole correction) then relaxed it for up to 12 steps, towards 0.12 eV/Å. Atoms tagged 0 stayed where the potentials put them, and those tagged 2 moved as one body. The undoped stacks' and crystalline oxides' values were calculated beforehand in the DFT code, with the same PAW files. A threshold shift is the vacuum step of a blank, which is the same stack with a layer of HfO₂, less this stack's.", "check_against_measurements": "This method missed its check: for six elements, differences between mean shifts were 0.32 V off, where 0.25 was allowed and predicting no change gives 0.44. That supports a large change's direction, and not its size. The other quantities are unchecked. No measured shift was compared for Ga. No measured shift was compared for Rb.", "limits": "There is no silicon channel, gate metal or fixed charge, and the layer was put at the interface by hand. The potentials have no explicit long-range electrostatics. PET-MAD's energies favour large dipoles more than r²SCAN's do, so it probably exaggerates differences between layers. The slab's free faces can set its gap. The melt's height is fixed by an assumed volume for each oxide, which the added thickness mostly repeats.", "note": "This is one small glass. Its step scatters from glass to glass by 0.6 to 1.2 V, depending on the layer, so only the mean of many is a prediction. A state's shares are as the DFT code divides it among the atoms, and another division would give other shares.", "zero_of_the_shifts": "The blank only adds HfO₂ to HfO₂, which should shift nothing, yet its vacuum step lies 0.26 ± 0.05 V from that of the stack with no layer, for an unknown cause. So the zero of these shifts is unsure by about that much, and those from the blank were mostly more negative than the measured ones.", "threshold_shift_of_all_cells_V": {"mean": -1.394, "standard_error": 0.114, "cells": 125, "mean_from_the_stack_with_no_layer": -1.127}, "r2SCAN": {"vacuum_step_hafnia_less_silica_eV": 0.639, "slab_gap_eV": 3.275, "highest_filled_state_shares": {"O": 0.95, "Si": 0.0, "Hf": 0.05, "Rb": 0.0, "Ga": 0.0}, "lowest_empty_state_shares": {"O": 0.61, "Si": 0.37, "Hf": 0.0, "Rb": 0.01, "Ga": 0.0}, "threshold_shift_V": -1.605, "largest_force_left_eV_per_angstrom": 0.068, "dopants": {"Ga": {"effective_coordination_number": 3.98, "oxygen_bond_angstrom": 1.848, "share_of_its_oxygens_on_Si": 0.5, "share_of_its_oxygens_on_Hf": 0.62}, "Rb": {"effective_coordination_number": 5.83, "oxygen_bond_angstrom": 2.908, "share_of_its_oxygens_on_Si": 0.54, "share_of_its_oxygens_on_Hf": 0.71}}, "Si_O_Si_bridges": 41, "oxygens_on_one_Si": 14, "O_O_bonds": 0}, "HSE06_on_that_structure": {"vacuum_step_hafnia_less_silica_eV": 0.559, "slab_gap_eV": 4.254}, "structure_from_the_learned_potentials": {"cell_angstrom": [10.5, 10.5, 29.0], "elements": "O Si Si Si O O O Si O O O O O O O Si O O Si Si O O Si O O Si O O Si O Si O Si O Si O O O Si O O O O O Si Si O O O Si O O O O Si O O Si O O O O O Si O Si O Si Si Si O O O O Hf O O O Hf Hf O Hf O Hf Hf O O Hf O O O O Hf O O O O Hf Hf O O O Hf O O Hf O O O O Hf O Hf Hf O O Hf Hf Hf O O O O O O O O O Hf O O Hf Hf Hf Hf O O O O Hf O O O O Rb O O O Rb Ga Rb Rb Rb O O O Rb Ga", "tags": "00010101100101010011101101110001011110000001000010010101011110101100010112121211111222221212111212222222112122211212121121221211112122121122211111111111111111", "positions_angstrom": [[7.743, 0.365, 5.441], [9.655, 6.299, 8.06], [7.18, 1.645, 6.316], [8.545, 7.134, 10.83], [1.966, 5.513, 5.644], [2.446, 3.355, 9.56], [10.245, 7.582, 7.275], [2.767, 9.736, 10.108], [4.166, 9.258, 13.237], [6.762, 8.245, 5.247], [7.498, 1.3, 7.894], [0.328, 2.532, 10.71], [8.402, 5.485, 7.41], [7.394, 9.647, 12.623], [0.429, 5.288, 7.982], [9.556, 2.263, 11.742], [3.124, 0.401, 6.668], [3.268, 7.054, 7.406], [9.601, 5.137, 16.338], [10.384, 0.466, 16.091], [6.963, 7.31, 10.472], [9.973, 4.476, 5.69], [5.7, 6.382, 10.85], [4.717, 7.126, 11.917], [5.882, 6.712, 7.234], [7.74, 4.632, 12.152], [9.18, 8.585, 11.14], [7.29, 10.15, 9.996], [1.796, 0.036, 7.538], [5.55, 1.588, 6.117], [4.544, 6.226, 7.992], [2.384, 8.608, 11.297], [3.195, 3.532, 8.084], [9.35, 6.592, 9.574], [4.807, 8.996, 14.729], [9.675, 6.769, 16.229], [9.594, 1.892, 16.381], [1.057, 1.199, 8.432], [6.973, 10.341, 8.443], [4.412, 6.795, 5.108], [4.245, 4.676, 7.61], [9.366, 8.758, 5.256], [4.045, 2.17, 8.193], [6.265, 4.983, 11.441], [7.913, 9.271, 5.836], [8.308, 4.665, 6.012], [7.144, 5.593, 5.209], [2.264, 9.379, 8.583], [7.765, 1.68, 13.413], [2.872, 6.86, 5.828], [5.365, 10.351, 8.085], [4.721, 6.255, 9.578], [7.734, 9.245, 7.485], [4.379, 9.536, 10.53], [6.051, 6.814, 5.622], [2.375, 0.767, 10.542], [7.751, 3.126, 5.986], [8.25, 9.936, 11.31], [8.844, 1.163, 18.861], [8.203, 4.28, 16.561], [10.168, 4.428, 15.04], [1.903, 3.441, 7.072], [8.65, 6.005, 11.986], [0.908, 4.65, 6.549], [9.301, 10.095, 15.17], [3.986, 8.557, 11.804], [0.64, 10.018, 6.567], [0.274, 8.526, 6.076], [4.538, 0.976, 7.235], [1.519, 1.996, 9.796], [1.712, 7.989, 5.438], [9.25, 0.699, 11.369], [2.412, 6.198, 17.897], [2.162, 5.826, 22.071], [10.262, 2.23, 19.763], [10.135, 2.331, 21.864], [4.915, 7.468, 15.221], [2.162, 9.327, 22.074], [4.881, 2.354, 19.775], [5.997, 5.933, 19.528], [6.125, 0.58, 20.295], [9.681, 5.505, 19.74], [7.899, 6.207, 19.138], [3.628, 9.326, 23.471], [6.292, 0.583, 22.37], [7.408, 2.334, 22.072], [4.88, 5.832, 21.887], [6.292, 7.581, 22.37], [1.155, 2.235, 18.304], [4.923, 0.58, 23.844], [8.856, 3.669, 19.211], [7.738, 4.083, 23.888], [0.743, 7.27, 17.446], [3.412, 1.206, 17.383], [0.138, 7.25, 19.386], [7.405, 9.332, 22.075], [3.079, 8.927, 18.609], [3.628, 2.325, 23.472], [8.885, 2.331, 23.452], [10.177, 7.581, 23.819], [7.737, 0.584, 23.887], [10.133, 5.83, 21.864], [3.627, 5.826, 23.469], [4.88, 9.331, 21.888], [0.431, 9.997, 17.341], [2.046, 0.298, 18.596], [2.48, 7.575, 23.888], [3.602, 0.684, 19.9], [2.48, 4.076, 23.887], [4.923, 7.577, 23.845], [1.048, 0.576, 22.352], [2.001, 7.799, 16.029], [2.048, 4.147, 18.107], [1.048, 4.076, 22.35], [0.86, 0.537, 20.239], [2.48, 0.576, 23.892], [7.944, 2.464, 17.725], [8.885, 5.83, 23.452], [8.681, 2.928, 14.684], [0.772, 4.136, 20.17], [10.178, 4.078, 23.82], [5.929, 7.791, 20.256], [10.175, 0.581, 23.82], [4.923, 4.08, 23.846], [2.46, 3.69, 16.231], [4.881, 2.333, 21.889], [5.129, 6.431, 17.858], [10.121, 2.606, 13.202], [3.73, 7.747, 17.034], [3.607, 3.718, 19.168], [2.163, 2.325, 22.074], [4.909, 9.582, 19.706], [1.047, 7.577, 22.35], [8.884, 9.33, 23.452], [5.302, 0.8, 16.489], [7.407, 5.831, 22.073], [5.666, 9.725, 17.877], [5.944, 2.196, 18.051], [7.738, 7.58, 23.886], [6.292, 4.082, 22.37], [10.133, 9.331, 21.864], [1.223, 0.894, 15.246], [6.1, 4.024, 20.255], [6.174, 9.893, 14.971], [5.307, 4.515, 15.624], [8.408, 3.389, 11.325], [7.53, 4.346, 13.705], [3.9, 9.647, 15.888], [7.353, 7.887, 16.615], [2.663, 1.906, 15.793], [5.268, 1.517, 12.217], [8.613, 9.185, 19.59], [0.884, 8.927, 13.709], [7.126, 1.732, 15.927], [4.313, 1.795, 14.974], [0.053, 5.112, 17.728], [1.686, 4.39, 13.402], [7.755, 0.069, 14.216]]}, "structure_after_r2SCAN": {"cell_angstrom": [10.5, 10.5, 29.0], "elements": "O Si Si Si O O O Si O O O O O O O Si O O Si Si O O Si O O Si O O Si O Si O Si O Si O O O Si O O O O O Si Si O O O Si O O O O Si O O Si O O O O O Si O Si O Si Si Si O O O O Hf O O O Hf Hf O Hf O Hf Hf O O Hf O O O O Hf O O O O Hf Hf O O O Hf O O Hf O O O O Hf O Hf Hf O O Hf Hf Hf O O O O O O O O O Hf O O Hf Hf Hf Hf O O O O Hf O O O O Rb O O O Rb Ga Rb Rb Rb O O O Rb Ga", "tags": "00010101100101010011101101110001011110000001000010010101011110101100010112121211111222221212111212222222112122211212121121221211112122121122211111111111111111", "positions_angstrom": [[7.743, 0.365, 5.441], [9.655, 6.299, 8.06], [7.18, 1.645, 6.316], [8.489, 7.181, 10.807], [1.966, 5.513, 5.644], [2.414, 3.342, 9.548], [10.245, 7.582, 7.275], [2.722, 9.752, 10.12], [3.975, 9.395, 13.239], [6.762, 8.245, 5.247], [7.498, 1.3, 7.894], [0.243, 2.53, 10.717], [8.402, 5.485, 7.41], [7.217, 9.673, 12.625], [0.429, 5.288, 7.982], [9.439, 2.337, 11.756], [3.124, 0.401, 6.668], [3.268, 7.054, 7.406], [9.108, 5.428, 16.306], [9.936, 0.682, 16.189], [6.92, 7.369, 10.394], [9.973, 4.476, 5.69], [5.641, 6.484, 10.817], [4.722, 7.241, 11.93], [5.882, 6.712, 7.234], [7.596, 4.668, 12.065], [9.088, 8.63, 11.189], [7.274, 10.169, 9.989], [1.796, 0.036, 7.538], [5.55, 1.588, 6.117], [4.544, 6.226, 7.992], [2.34, 8.61, 11.278], [3.195, 3.532, 8.084], [9.344, 6.665, 9.558], [4.471, 9.238, 14.807], [9.139, 7.055, 16.12], [9.087, 2.074, 16.44], [1.057, 1.199, 8.432], [6.973, 10.341, 8.443], [4.412, 6.795, 5.108], [4.245, 4.676, 7.61], [9.366, 8.758, 5.256], [4.045, 2.17, 8.193], [6.164, 5.039, 11.3], [7.913, 9.271, 5.836], [8.308, 4.665, 6.012], [7.144, 5.593, 5.209], [2.264, 9.379, 8.583], [7.502, 1.741, 13.46], [2.872, 6.86, 5.828], [5.365, 10.351, 8.085], [4.633, 6.353, 9.57], [7.734, 9.245, 7.485], [4.328, 9.614, 10.553], [6.051, 6.814, 5.622], [2.28, 0.769, 10.567], [7.751, 3.126, 5.986], [8.142, 9.976, 11.364], [8.294, 1.554, 18.929], [7.717, 4.571, 16.51], [9.733, 4.633, 15.078], [1.903, 3.441, 7.072], [8.55, 6.015, 11.925], [0.908, 4.65, 6.549], [8.966, 10.243, 15.227], [3.932, 8.642, 11.832], [0.64, 10.018, 6.567], [0.274, 8.526, 6.076], [4.538, 0.976, 7.235], [1.456, 2.007, 9.813], [1.712, 7.989, 5.438], [9.136, 0.747, 11.476], [1.81, 6.632, 17.925], [1.536, 6.246, 22.118], [9.708, 2.641, 19.809], [9.509, 2.751, 21.911], [4.471, 7.724, 15.33], [1.537, 9.747, 22.12], [4.328, 2.75, 19.809], [5.355, 6.313, 19.632], [5.545, 1.004, 20.334], [9.09, 5.907, 19.742], [7.263, 6.554, 19.222], [3.003, 9.745, 23.518], [5.667, 1.002, 22.416], [6.782, 2.754, 22.118], [4.254, 6.252, 21.934], [5.667, 8.0, 22.416], [0.64, 2.618, 18.355], [4.298, 0.999, 23.89], [8.312, 4.064, 19.179], [7.113, 4.502, 23.935], [0.138, 7.698, 17.375], [2.94, 1.54, 17.444], [-0.512, 7.639, 19.296], [6.78, 9.752, 22.121], [2.61, 9.338, 18.623], [3.002, 2.745, 23.518], [8.259, 2.751, 23.499], [9.552, 8.001, 23.865], [7.111, 1.003, 23.934], [9.508, 6.25, 21.911], [3.001, 6.246, 23.516], [4.254, 9.751, 21.935], [-0.078, 10.213, 17.458], [1.527, 0.703, 18.687], [1.854, 7.995, 23.934], [3.028, 1.084, 19.978], [1.855, 4.496, 23.934], [4.298, 7.997, 23.891], [0.423, 0.996, 22.399], [1.484, 8.174, 16.001], [1.493, 4.564, 18.16], [0.422, 4.496, 22.396], [0.281, 0.943, 20.282], [1.854, 0.995, 23.939], [7.408, 2.819, 17.751], [8.259, 6.25, 23.498], [8.312, 3.077, 14.713], [0.189, 4.554, 20.196], [9.553, 4.497, 23.867], [5.335, 8.2, 20.3], [9.55, 1.0, 23.866], [4.298, 4.499, 23.892], [1.979, 4.074, 16.308], [4.255, 2.752, 21.935], [4.531, 6.767, 17.937], [9.868, 2.762, 13.232], [3.169, 8.087, 17.086], [3.057, 4.142, 19.212], [1.537, 2.744, 22.12], [4.367, 9.981, 19.746], [0.422, 7.997, 22.396], [8.258, 9.75, 23.498], [4.84, 1.152, 16.517], [6.781, 6.251, 22.119], [5.19, 10.134, 17.929], [5.414, 2.586, 18.074], [7.112, 8.0, 23.933], [5.667, 4.501, 22.417], [9.508, 9.75, 21.911], [0.793, 1.176, 15.424], [5.523, 4.402, 20.308], [5.835, 10.136, 15.016], [4.902, 4.842, 15.674], [8.278, 3.414, 11.253], [7.238, 4.421, 13.588], [3.496, 9.971, 15.847], [6.841, 8.142, 16.839], [2.191, 2.288, 15.9], [4.954, 1.821, 12.456], [8.03, 9.596, 19.655], [0.821, 9.532, 13.655], [6.611, 2.125, 15.927], [3.81, 2.155, 15.015], [-0.498, 5.475, 17.72], [1.281, 4.829, 13.555], [7.458, 0.118, 14.216]]}, "run_times": ["melt and quench of 2 cells with the learned potential PET-MAD, 64 runs (158 atoms): 2,617 to 5,335 s each on 4 vCPUs (AMD EPYC, Intel Xeon).", "r²SCAN relaxation, 125 runs (158 atoms): 124 to 1,173 s each on 16 vCPUs (AMD EPYC, Intel Xeon).", "HSE06 single point, 4 runs (158 atoms): 615 to 832 s each on 16 vCPUs (Intel Xeon)."]}